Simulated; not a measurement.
{"material": "amorphous SiO₂/largely crystalline HfO₂ with an oxide layer of 50% P and 50% Tc", "family": "dipole layers between amorphous silica and largely crystalline hafnia", "design": {"dopant": "P", "codopant": "Tc", "share": 50}, "added_cations_1e14_per_cm2": {"P": 3.63, "Tc": 3.63}, "method": "Learned potentials made this structure. NEP89 quenched the two films, and PET-MAD relaxed them, and then, with every mass set to 25 u, melted the middle of the stack at 5000 K, held it at 3200 K for 4.5 ps, cooled it to 1400 K in 9 ps and then to 100 K, and relaxed it. r²SCAN at 500 eV (PAW, Γ point, dipole correction) then relaxed it for up to 12 steps, towards 0.12 eV/Å. Atoms tagged 0 stayed where the potentials put them, and those tagged 2 moved as one body. The undoped stacks' and crystalline oxides' values were calculated beforehand in the DFT code, with the same PAW files. A threshold shift is the vacuum step of a blank, which is the same stack with a layer of HfO₂, less this stack's. In trials with P alone, no chain of bonds joined the silica to the hafnia in 3 of 16 cells. The shift of such a cell is that of two separate faces with the oxide between them, and not of a bonded gate stack. In trials with Tc alone, no chain of bonds joined the silica to the hafnia in 8 of 11 cells. The shift of such a cell is that of two separate faces with the oxide between them, and not of a bonded gate stack.", "check_against_measurements": "This method missed its check: for six elements, differences between mean shifts were 0.32 V off, where 0.25 was allowed and predicting no change gives 0.44. That supports a large change's direction, and not its size. The other quantities are unchecked. No measured shift was compared for P. No measured shift was compared for Tc.", "limits": "There is no silicon channel, gate metal or fixed charge, and the layer was put at the interface by hand. The potentials have no explicit long-range electrostatics. PET-MAD's energies favour large dipoles more than r²SCAN's do, so it probably exaggerates differences between layers. The slab's free faces can set its gap. The melt's height is fixed by an assumed volume for each oxide, which the added thickness mostly repeats.", "note": "This is one small glass. Its step scatters from glass to glass by 0.6 to 1.2 V, depending on the layer, so only the mean of many is a prediction. A state's shares are as the DFT code divides it among the atoms, and another division would give other shares.", "zero_of_the_shifts": "The blank only adds HfO₂ to HfO₂, which should shift nothing, yet its vacuum step lies 0.26 ± 0.05 V from that of the stack with no layer, for an unknown cause. So the zero of these shifts is unsure by about that much, and those from the blank were mostly more negative than the measured ones.", "left_out_of_the_mean_because": "the gap was under 0.2 eV", "r2SCAN": {"vacuum_step_hafnia_less_silica_eV": 1.415, "slab_gap_eV": 0.057, "highest_filled_state_shares": {"O": 0.95, "Si": 0.0, "Hf": 0.05, "P": 0.0, "Tc": 0.0}, "lowest_empty_state_shares": {"O": 0.51, "Si": 0.01, "Hf": 0.0, "P": 0.0, "Tc": 0.48}, "threshold_shift_V": -3.007, "largest_force_left_eV_per_angstrom": 0.263, "dopants": {"P": {"effective_coordination_number": 3.86, "oxygen_bond_angstrom": 1.535, "share_of_its_oxygens_on_Si": 0.07, "share_of_its_oxygens_on_Hf": 0.73}, "Tc": {"effective_coordination_number": 3.88, "oxygen_bond_angstrom": 1.717, "share_of_its_oxygens_on_Si": 0.06, "share_of_its_oxygens_on_Hf": 0.35}}, "Si_O_Si_bridges": 46, "oxygens_on_one_Si": 4, "O_O_bonds": 0}, "structure_from_the_learned_potentials": {"cell_angstrom": [10.5, 10.5, 31.0], "elements": "O O O Si O O Si O O Si Si Si O O Si Si O Si O Si O Si Si Si O O Si O Si O O O Si Si O O Si O O Si O O Si O O O O O O O O O O Si O Si Si O O Si O O O O O O O O Si O O O O O O O Hf Hf Hf Hf Hf Hf O Hf O Hf O O O O Hf O Hf O O O Hf O O Hf O O O O O O Hf Hf O O O O Hf Hf O O O O O O O O O O Hf O O O O O Hf Hf Hf Hf O Hf O Hf O O O O O Hf O P O O O O O P O Tc O O O P O O O O Tc Tc O O O Tc O O O P O O O O", "tags": "10010000100000111011110111110010001010000100001011110011000110000111010121122221211111121222112222112211111121212121211121222121221122221212122111111111111111111111111111111111", "positions_angstrom": [[2.126, 10.08, 12.962], [1.394, 6.51, 7.265], [8.62, 4.161, 5.008], [0.687, 6.673, 10.767], [8.257, 10.079, 8.548], [5.277, 7.773, 5.48], [3.845, 8.242, 6.048], [9.301, 0.424, 6.446], [4.55, 8.282, 9.979], [4.896, 7.31, 8.758], [1.675, 0.043, 8.634], [8.517, 4.153, 8.136], [9.757, 8.275, 7.179], [2.667, 0.768, 7.597], [7.832, 10.13, 10.074], [7.229, 2.406, 10.846], [5.911, 2.356, 11.802], [6.628, 7.547, 6.334], [4.513, 5.87, 9.442], [3.558, 0.298, 13.02], [4.128, 2.073, 9.836], [7.703, 7.793, 11.994], [4.367, 3.67, 6.051], [5.334, 9.17, 11.038], [8.134, 1.033, 10.874], [10.145, 5.597, 11.435], [8.642, 5.09, 11.025], [1.04, 8.052, 11.57], [2.022, 5.938, 5.883], [6.277, 7.185, 7.901], [8.349, 8.783, 10.833], [3.202, 4.806, 5.916], [3.911, 0.792, 6.586], [8.727, 9.536, 7.097], [6.578, 2.636, 9.347], [3.847, 7.892, 7.652], [1.134, 9.711, 11.702], [3.892, 2.138, 5.628], [4.679, 3.568, 7.64], [0.535, 7.675, 7.986], [0.061, 2.708, 6.177], [8.209, 3.574, 11.429], [7.195, 4.681, 5.678], [7.486, 8.92, 6.266], [1.434, 8.998, 8.23], [0.747, 5.16, 5.166], [10.222, 10.274, 12.278], [3.81, 9.864, 5.805], [0.0, 7.099, 9.381], [6.225, 10.114, 10.099], [8.451, 8.159, 13.355], [3.469, 1.852, 12.541], [7.202, 4.192, 7.216], [10.064, 4.243, 5.828], [7.67, 6.216, 11.658], [3.592, 5.574, 10.737], [5.148, 2.332, 8.569], [7.341, 6.294, 5.617], [0.371, 0.977, 8.432], [4.349, 2.571, 11.38], [1.742, 10.392, 10.309], [2.702, 7.331, 5.293], [9.688, 4.899, 7.279], [8.979, 2.593, 8.253], [5.714, 4.137, 5.2], [3.937, 4.137, 11.358], [3.879, 6.593, 12.022], [8.387, 5.058, 9.439], [9.943, 1.676, 7.301], [2.032, 5.813, 10.451], [5.21, 1.019, 7.582], [4.391, 10.097, 11.869], [9.985, 0.944, 25.992], [1.089, 1.914, 21.493], [7.114, 7.104, 21.68], [1.235, 3.337, 23.976], [2.988, 4.754, 24.457], [1.235, 2.092, 25.564], [8.241, 7.336, 25.567], [6.006, 6.799, 16.237], [6.487, 4.755, 24.457], [6.639, 9.975, 18.432], [4.904, 5.589, 17.233], [8.209, 5.197, 21.539], [4.328, 0.091, 14.454], [8.889, 10.05, 13.722], [6.567, 9.883, 22.302], [8.247, 8.586, 23.984], [6.556, 1.274, 19.13], [1.237, 5.865, 24.177], [9.988, 10.0, 24.47], [1.239, 8.586, 23.984], [1.28, 3.841, 21.702], [7.541, 5.56, 19.584], [9.991, 8.633, 25.946], [2.987, 8.635, 25.94], [8.236, 2.089, 25.562], [2.985, 3.387, 25.932], [9.918, 4.073, 16.199], [3.988, 4.92, 18.892], [9.986, 3.385, 25.937], [4.736, 0.616, 24.173], [9.895, 9.912, 22.28], [2.851, 7.417, 14.566], [6.449, 7.877, 17.797], [3.345, 0.841, 19.845], [4.794, 10.344, 21.464], [6.372, 7.193, 19.803], [4.738, 5.869, 24.169], [8.27, 3.355, 20.798], [6.484, 3.386, 25.928], [2.957, 10.081, 22.24], [2.985, 10.003, 24.466], [8.208, 8.798, 21.814], [2.992, 6.192, 25.985], [6.428, 4.622, 22.344], [8.239, 0.613, 24.178], [2.152, 5.493, 17.836], [1.067, 2.408, 18.534], [5.054, 1.744, 21.621], [2.986, 0.946, 25.988], [3.05, 4.468, 22.364], [1.234, 0.614, 24.179], [4.734, 3.342, 23.974], [6.486, 10.004, 24.465], [7.769, 8.954, 19.86], [6.488, 6.192, 25.984], [5.469, 3.834, 19.811], [8.242, 3.337, 23.976], [8.239, 5.866, 24.173], [1.109, 10.451, 21.468], [4.802, 3.621, 21.787], [4.735, 2.092, 25.558], [4.74, 7.339, 25.563], [9.987, 6.19, 25.989], [9.988, 4.752, 24.462], [9.63, 7.109, 21.234], [1.238, 7.337, 25.568], [5.77, 10.456, 16.503], [6.489, 8.634, 25.937], [10.037, 4.649, 22.324], [4.738, 8.591, 23.981], [6.484, 0.946, 25.986], [7.281, 3.098, 19.205], [4.561, 6.403, 19.987], [0.489, 7.116, 20.514], [6.15, 8.233, 12.055], [0.252, 0.242, 19.537], [5.097, 5.76, 14.487], [0.113, 0.65, 17.101], [5.229, 9.295, 19.805], [9.399, 0.045, 16.301], [4.058, 2.909, 17.79], [3.568, 6.142, 13.762], [0.358, 6.752, 16.095], [8.412, 10.054, 17.319], [2.696, 0.792, 17.325], [10.427, 1.332, 18.548], [1.235, 5.809, 20.623], [2.254, 8.229, 17.391], [9.892, 9.402, 15.379], [1.259, 8.391, 20.726], [8.291, 4.217, 15.824], [2.903, 1.9, 18.573], [6.817, 10.31, 14.143], [0.053, 7.167, 18.91], [2.536, 4.831, 13.869], [1.218, 6.923, 17.511], [7.784, 5.937, 15.813], [7.979, 3.567, 14.315], [2.803, 3.551, 19.953], [5.649, 9.956, 15.074], [8.915, 1.063, 15.265], [7.329, 3.489, 17.083], [5.464, 8.423, 15.103], [9.14, 2.064, 18.582]]}, "structure_after_r2SCAN": {"cell_angstrom": [10.5, 10.5, 31.0], "elements": "O O O Si O O Si O O Si Si Si O O Si Si O Si O Si O Si Si Si O O Si O Si O O O Si Si O O Si O O Si O O Si O O O O O O O O O O Si O Si Si O O Si O O O O O O O O Si O O O O O O O Hf Hf Hf Hf Hf Hf O Hf O Hf O O O O Hf O Hf O O O Hf O O Hf O O O O O O Hf Hf O O O O Hf Hf O O O O O O O O O O Hf O O O O O Hf Hf Hf Hf O Hf O Hf O O O O O Hf O P O O O O O P O Tc O O O P O O O O Tc Tc O O O Tc O O O P O O O O", "tags": "10010000100000111011110111110010001010000100001011110011000110000111010121122221211111121222112222112211111121212121211121222121221122221212122111111111111111111111111111111111", "positions_angstrom": [[2.166, 10.067, 12.965], [1.394, 6.51, 7.265], [8.62, 4.161, 5.008], [0.697, 6.72, 10.78], [8.257, 10.079, 8.548], [5.277, 7.773, 5.48], [3.845, 8.242, 6.048], [9.301, 0.424, 6.446], [4.582, 8.291, 9.979], [4.896, 7.31, 8.758], [1.675, 0.043, 8.634], [8.517, 4.153, 8.136], [9.757, 8.275, 7.179], [2.667, 0.768, 7.597], [7.836, 10.187, 10.075], [7.19, 2.464, 10.854], [5.857, 2.415, 11.781], [6.628, 7.547, 6.334], [4.53, 5.876, 9.441], [3.565, 0.36, 12.995], [4.118, 2.047, 9.802], [7.76, 7.918, 12.041], [4.367, 3.67, 6.051], [5.347, 9.212, 11.029], [8.107, 1.094, 10.886], [10.188, 5.595, 11.416], [8.658, 5.147, 11.032], [1.007, 8.11, 11.567], [2.022, 5.938, 5.883], [6.277, 7.185, 7.901], [8.39, 8.871, 10.845], [3.202, 4.806, 5.916], [3.911, 0.792, 6.586], [8.727, 9.536, 7.097], [6.571, 2.661, 9.336], [3.847, 7.892, 7.652], [1.196, 9.753, 11.672], [3.892, 2.138, 5.628], [4.679, 3.568, 7.64], [0.535, 7.675, 7.986], [0.061, 2.708, 6.177], [8.157, 3.643, 11.416], [7.195, 4.681, 5.678], [7.486, 8.92, 6.266], [1.434, 8.998, 8.23], [0.747, 5.16, 5.166], [10.296, 10.43, 12.096], [3.81, 9.864, 5.805], [0.005, 7.103, 9.38], [6.232, 10.154, 10.079], [8.47, 8.398, 13.393], [3.37, 1.876, 12.45], [7.202, 4.192, 7.216], [10.064, 4.243, 5.828], [7.772, 6.344, 11.666], [3.624, 5.605, 10.759], [5.148, 2.332, 8.569], [7.341, 6.294, 5.617], [0.371, 0.977, 8.432], [4.294, 2.581, 11.336], [1.832, 10.403, 10.282], [2.702, 7.331, 5.293], [9.688, 4.899, 7.279], [8.979, 2.593, 8.253], [5.714, 4.137, 5.2], [3.847, 4.121, 11.277], [4.073, 6.517, 12.065], [8.393, 5.074, 9.436], [9.943, 1.676, 7.301], [2.089, 5.95, 10.486], [5.21, 1.019, 7.582], [4.394, 10.138, 11.844], [10.657, 1.699, 25.685], [1.695, 2.646, 21.121], [7.8, 7.812, 21.415], [1.908, 4.092, 23.669], [3.66, 5.51, 24.151], [1.908, 2.847, 25.257], [8.914, 8.092, 25.26], [6.696, 7.404, 16.074], [7.16, 5.511, 24.15], [7.087, 10.664, 18.237], [5.55, 6.162, 16.91], [8.867, 5.889, 21.256], [4.441, 0.358, 14.368], [8.987, 10.348, 13.564], [7.248, 10.626, 22.014], [8.919, 9.341, 23.678], [7.076, 1.973, 18.874], [1.909, 6.62, 23.87], [10.66, 10.756, 24.163], [1.911, 9.341, 23.677], [1.917, 4.555, 21.397], [8.149, 6.238, 19.3], [10.664, 9.388, 25.64], [3.659, 9.39, 25.633], [8.909, 2.845, 25.255], [3.657, 4.142, 25.626], [10.494, 4.505, 15.783], [4.579, 5.594, 18.604], [10.658, 4.141, 25.631], [5.408, 1.371, 23.867], [10.558, 10.658, 21.943], [3.454, 7.281, 14.706], [7.054, 8.533, 17.571], [3.894, 1.58, 19.461], [5.43, 11.031, 21.272], [6.995, 7.873, 19.59], [5.411, 6.624, 23.862], [8.86, 4.032, 20.52], [7.157, 4.141, 25.621], [3.561, 10.848, 21.945], [3.657, 10.758, 24.16], [8.871, 9.54, 21.531], [3.664, 6.947, 25.679], [7.092, 5.37, 22.049], [8.911, 1.368, 23.871], [2.833, 6.397, 17.472], [1.535, 3.119, 18.086], [5.647, 2.433, 21.307], [3.659, 1.701, 25.682], [3.725, 5.155, 21.99], [1.907, 1.369, 23.872], [5.406, 4.098, 23.667], [7.159, 10.759, 24.159], [8.321, 9.676, 19.585], [7.161, 6.948, 25.678], [6.027, 4.526, 19.546], [8.915, 4.092, 23.669], [8.912, 6.621, 23.867], [1.747, 11.188, 21.101], [5.497, 4.31, 21.572], [5.408, 2.847, 25.251], [5.412, 8.094, 25.257], [10.66, 6.946, 25.683], [10.661, 5.507, 24.155], [10.292, 7.856, 20.901], [1.911, 8.093, 25.262], [6.038, 10.986, 16.315], [7.162, 9.39, 25.631], [10.701, 5.386, 21.999], [5.41, 9.346, 23.675], [7.157, 1.701, 25.68], [7.846, 3.781, 18.951], [5.176, 7.087, 19.656], [1.146, 7.852, 20.187], [6.193, 8.315, 12.052], [0.833, 0.939, 19.14], [5.996, 6.211, 14.198], [0.508, 1.315, 16.681], [5.765, 9.947, 19.612], [9.766, 0.667, 15.986], [4.656, 3.611, 17.464], [4.31, 6.135, 13.84], [0.781, 7.298, 15.789], [8.775, 10.818, 17.039], [3.136, 1.585, 16.939], [10.946, 2.021, 18.165], [1.899, 6.554, 20.295], [2.559, 9.107, 16.828], [10.137, 9.885, 15.176], [1.914, 9.134, 20.33], [8.869, 4.814, 15.545], [3.43, 2.652, 18.211], [6.946, 10.753, 13.924], [0.679, 7.856, 18.569], [3.709, 4.621, 14.197], [1.737, 7.68, 17.101], [8.538, 6.549, 15.711], [8.412, 4.314, 14.015], [3.223, 4.274, 19.468], [5.844, 10.39, 14.947], [9.243, 1.546, 14.837], [7.891, 4.073, 16.77], [5.768, 8.855, 15.014], [9.634, 2.709, 18.264]]}, "run_times": ["melt and quench of 2 cells with the learned potential PET-MAD, 64 runs (176 atoms): 3,109 to 8,227 s each on 4 vCPUs (AMD EPYC, Intel Xeon).", "r²SCAN relaxation, 126 runs (176 atoms): 161 to 2,006 s each on 16 vCPUs (AMD EPYC, Intel Xeon).", "HSE06 single point, 3 runs (176 atoms): 823 to 1,023 s each on 16 vCPUs (AMD EPYC)."]}